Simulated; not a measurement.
{"film": "amorphous In–Zn oxide (In:Zn = 2:1)", "defect": "none", "method": "Plane-wave PAW DFT in VASP 6.6.1, with the potentials In_d, Ga_d_GW, Zn, O and H, at 450 eV, in a periodic amorphous cell of about 72 metal atoms, made self-consistent at the one k-point (¼, ¼, ¼). Each run begins with a rough one in PBEsol, which in a charged cell gives a BRMIX warning, as it starts from neutral atoms. Every run is a single point at a structure that r²SCAN relaxed in our DFT code, in a cell that a learned potential had quenched. The O K edge is the absorption of X-rays by one O's 1s electron, in the dipole approximation, as the mean of three polarisations. The cell is made self-consistent, without spin, with a whole 1s electron or half of one taken from that O and from the cell, in the meta-GGA r²SCAN or LAK. With that density held, the empty levels are found at four special k-points. A line's energy is its level, plus the cost in total energy of the whole hole in the same functional, plus one constant for each method, which puts crystalline ZnO's highest peak at 537.6 eV, the median of seven published spectra, which span 1.1 eV. Lines are Gaussians, 1 eV wide at half height, and there are no vibrations or excitations of a second electron. Everything is for 528 to 548 eV. The edge is where the cross-section first reaches 0.25 Mb, the mean energy is weighted by it, and a peak is a maximum that stands out by 3% of the highest. An initial-state shift is the depth of r²SCAN's 1s level with no hole, less the mean in the perfect cell. The O were drawn at random. In, Ga and Zn count as bonded to O within 2.65, 2.35 and 2.5 Å, and to H within 2.45, 2.2 and 2.25, and H to O within 1.3.", "film's_making": "The film is modelled by 8 cubic, periodic and stoichiometric cells of 168 atoms, with no surface and no hydrogen of their own. A learned potential cooled each from a melt, at 30 K/ps from 1,900 to 700 K, at no pressure. Most compositions were cooled more slowly, but those like this one then tend to crystallise. r²SCAN relaxed the cells to zero pressure, though a cube keeps a shear stress of about 1 GPa, and aged them: it put a vacancy (neutral, and +2) or a proton at each O, or a hydride beside each metal atom, relaxed, undid that and relaxed again, and kept any form that was over 0.04 eV lower with no O–O or metal–metal bond. A wider search can still find lower ones. A sputtered or ALD film isn't made so, and its structure may differ.", "known_errors": "At three sites in r²SCAN with a whole hole, a 3×3×3 mesh in place of the four k-points changed the cross-section by 1% on average, and moved the edge and peaks by at most 0.1 eV, though a faint peak can come or go. No larger cell was tried, and no second code has repeated a spectrum.", "lab_check": "Six measured peaks of crystalline β-Ga₂O₃, In₂O₃ and Mg(OH)₂ were compared with our nearest ones. On the scale that we had fixed beforehand, from the highest peaks of ZnO and MgO, r²SCAN's with a whole hole were 1.0 eV off on average, or 30% of the peaks' spacing, which misses our bar of 15%. That matched different peaks of MgO, so after seeing the spectra we set the scale here on ZnO alone. On it the miss is 0.5 eV (15%) with a whole hole in either functional, which is no fresh test. Half a hole does as well on the oxides, but gives no separate first peak in the hydroxide. The heights weren't checked, and we found no measured spectrum of a film like these or of a defect.", "series": "O K edges: perfect cells of amorphous In–Zn oxide (In:Zn = 2:1)", "cell": {"name": "cell 1", "atoms": "In48 Zn24 O96", "side_Å": 13.05, "film's_density_g/cm³": 6.48}, "atoms": [{"O": "atom 157", "neighbours_(and_how_many_O_each_metal_has)": "Zn at 2.00 Å (4 O), Zn at 2.02 Å (5 O), In at 2.11 Å (6 O), In at 2.19 Å (6 O)", "initial-state_shift_in_r²SCAN_eV": -0.17, "cross-section_in_Mb_at_every_0.5_eV_from_528_eV": {"r²SCAN, whole hole": "0.00 0.00 0.00 0.00 0.02 0.06 0.12 0.25 0.47 0.76 0.79 0.62 0.58 0.62 0.60 0.64 0.75 0.81 0.77 0.72 0.69 0.69 0.69 0.75 0.79 0.77 0.74 0.66 0.57 0.50 0.41 0.34 0.31 0.29 0.26 0.26 0.26 0.26 0.27 0.29 0.30"}, "peaks_in_eV_(and_Mb)": {"r²SCAN, whole hole": "532.8 (0.83), 536.5 (0.81), 540.0 (0.79)", "r²SCAN, half a hole": "532.8 (0.88), 536.9 (0.88), 540.8 (0.97)", "LAK, whole hole": "532.7 (0.79), 536.4 (0.77), 540.1 (0.78)"}, "edge_eV": {"r²SCAN, whole hole": 531.51, "r²SCAN, half a hole": 531.45, "LAK, whole hole": 531.46}, "mean_energy_eV": {"r²SCAN, whole hole": 538.47, "r²SCAN, half a hole": 538.71, "LAK, whole hole": 538.44}}, {"O": "atom 145", "neighbours_(and_how_many_O_each_metal_has)": "Zn at 2.02 Å (4 O), In at 2.06 Å (5 O), In at 2.16 Å (4 O), In at 2.24 Å (6 O)", "initial-state_shift_in_r²SCAN_eV": -0.11, "cross-section_in_Mb_at_every_0.5_eV_from_528_eV": {"r²SCAN, whole hole": "0.00 0.00 0.00 0.00 0.01 0.02 0.08 0.21 0.37 0.56 0.66 0.64 0.62 0.60 0.59 0.61 0.75 0.97 1.13 1.16 0.96 0.72 0.74 0.77 0.65 0.58 0.53 0.47 0.43 0.38 0.33 0.31 0.31 0.27 0.24 0.24 0.24 0.23 0.24 0.26 0.27"}, "peaks_in_eV_(and_Mb)": {"r²SCAN, whole hole": "533.0 (0.66), 537.3 (1.17), 539.3 (0.78)", "r²SCAN, half a hole": "533.7 (0.71), 537.3 (1.37), 539.0 (1.07)", "LAK, whole hole": "534.1 (0.62), 537.2 (1.12), 539.4 (0.76)"}, "edge_eV": {"r²SCAN, whole hole": 531.64, "r²SCAN, half a hole": 531.51, "LAK, whole hole": 531.61}, "mean_energy_eV": {"r²SCAN, whole hole": 538.32, "r²SCAN, half a hole": 538.58, "LAK, whole hole": 538.32}}, {"O": "atom 136", "neighbours_(and_how_many_O_each_metal_has)": "Zn at 2.04 Å (5 O), In at 2.08 Å (5 O), In at 2.14 Å (6 O), Zn at 2.22 Å (5 O)", "initial-state_shift_in_r²SCAN_eV": -0.43, "cross-section_in_Mb_at_every_0.5_eV_from_528_eV": {"r²SCAN, whole hole": "0.00 0.00 0.00 0.01 0.03 0.08 0.17 0.33 0.55 0.69 0.67 0.66 0.78 0.88 0.82 0.74 0.70 0.67 0.63 0.59 0.53 0.57 0.68 0.67 0.62 0.58 0.54 0.57 0.57 0.49 0.38 0.34 0.38 0.42 0.40 0.36 0.33 0.31 0.30 0.30 0.31"}, "peaks_in_eV_(and_Mb)": {"r²SCAN, whole hole": "532.6 (0.70), 534.5 (0.88), 539.2 (0.69), 541.7 (0.58), 544.6 (0.42)", "r²SCAN, half a hole": "532.7 (0.73), 534.5 (0.93), 539.6 (0.78), 541.4 (0.76), 544.2 (0.53)", "LAK, whole hole": "532.6 (0.67), 534.5 (0.85), 539.2 (0.64), 541.7 (0.57), 544.5 (0.41)"}, "edge_eV": {"r²SCAN, whole hole": 531.28, "r²SCAN, half a hole": 531.07, "LAK, whole hole": 531.24}, "mean_energy_eV": {"r²SCAN, whole hole": 538.43, "r²SCAN, half a hole": 538.57, "LAK, whole hole": 538.4}}, {"O": "atom 152", "neighbours_(and_how_many_O_each_metal_has)": "Zn at 1.99 Å (4 O), In at 2.10 Å (5 O), In at 2.15 Å (5 O)", "initial-state_shift_in_r²SCAN_eV": 0.07, "cross-section_in_Mb_at_every_0.5_eV_from_528_eV": {"r²SCAN, whole hole": "0.00 0.00 0.00 0.00 0.02 0.09 0.28 0.60 0.81 0.86 0.85 0.80 0.65 0.51 0.54 0.68 0.76 0.67 0.59 0.56 0.53 0.51 0.55 0.58 0.55 0.51 0.47 0.43 0.42 0.43 0.44 0.41 0.36 0.33 0.35 0.37 0.38 0.40 0.39 0.36 0.36"}, "peaks_in_eV_(and_Mb)": {"r²SCAN, whole hole": "532.6 (0.87), 535.9 (0.76), 539.5 (0.58), 546.6 (0.40)", "r²SCAN, half a hole": "533.2 (0.97), 535.7 (0.85), 539.3 (0.74), 546.3 (0.45)", "LAK, whole hole": "532.6 (0.83), 535.9 (0.77), 539.5 (0.57), 546.4 (0.39)"}, "edge_eV": {"r²SCAN, whole hole": 530.95, "r²SCAN, half a hole": 530.71, "LAK, whole hole": 530.82}, "mean_energy_eV": {"r²SCAN, whole hole": 538.25, "r²SCAN, half a hole": 538.3, "LAK, whole hole": 538.19}}, {"O": "atom 148", "neighbours_(and_how_many_O_each_metal_has)": "Zn at 2.05 Å (4 O), In at 2.06 Å (4 O), In at 2.16 Å (6 O), In at 2.24 Å (5 O)", "initial-state_shift_in_r²SCAN_eV": 0.24, "cross-section_in_Mb_at_every_0.5_eV_from_528_eV": {"r²SCAN, whole hole": "0.00 0.00 0.00 0.00 0.01 0.03 0.10 0.25 0.45 0.65 0.73 0.59 0.56 0.78 0.87 0.78 0.77 0.80 0.85 0.89 0.87 0.81 0.73 0.61 0.52 0.51 0.51 0.46 0.39 0.36 0.36 0.38 0.37 0.33 0.30 0.30 0.30 0.30 0.29 0.28 0.29"}, "peaks_in_eV_(and_Mb)": {"r²SCAN, whole hole": "532.9 (0.73), 534.9 (0.88), 537.5 (0.89)", "r²SCAN, half a hole": "532.7 (0.73), 534.9 (0.94), 538.4 (1.05)", "LAK, whole hole": "532.9 (0.66), 534.6 (0.86), 537.5 (0.85), 543.5 (0.39)"}, "edge_eV": {"r²SCAN, whole hole": 531.5, "r²SCAN, half a hole": 531.43, "LAK, whole hole": 531.37}, "mean_energy_eV": {"r²SCAN, whole hole": 538.35, "r²SCAN, half a hole": 538.55, "LAK, whole hole": 538.3}}, {"O": "atom 92", "neighbours_(and_how_many_O_each_metal_has)": "In at 2.14 Å (5 O), In at 2.19 Å (5 O), In at 2.24 Å (6 O), In at 2.28 Å (6 O)", "initial-state_shift_in_r²SCAN_eV": 0.1, "cross-section_in_Mb_at_every_0.5_eV_from_528_eV": {"r²SCAN, whole hole": "0.00 0.00 0.00 0.00 0.00 0.02 0.07 0.19 0.40 0.65 0.83 0.96 1.10 1.05 0.88 0.79 0.74 0.80 0.85 0.74 0.61 0.49 0.41 0.38 0.38 0.39 0.39 0.36 0.37 0.40 0.38 0.33 0.30 0.27 0.27 0.27 0.29 0.32 0.36 0.38 0.43"}, "peaks_in_eV_(and_Mb)": {"r²SCAN, whole hole": "534.1 (1.11), 536.9 (0.85), 542.5 (0.40)", "r²SCAN, half a hole": "534.1 (1.18), 536.8 (1.11), 542.3 (0.50)", "LAK, whole hole": "534.1 (1.17), 536.9 (0.81), 540.8 (0.39), 542.6 (0.40)"}, "edge_eV": {"r²SCAN, whole hole": 531.66, "r²SCAN, half a hole": 531.49, "LAK, whole hole": 531.65}, "mean_energy_eV": {"r²SCAN, whole hole": 538.07, "r²SCAN, half a hole": 538.17, "LAK, whole hole": 538.06}}, {"O": "atom 165", "neighbours_(and_how_many_O_each_metal_has)": "Zn at 1.93 Å (4 O), Zn at 2.03 Å (4 O), Zn at 2.05 Å (4 O), In at 2.22 Å (6 O)", "initial-state_shift_in_r²SCAN_eV": 0.02, "cross-section_in_Mb_at_every_0.5_eV_from_528_eV": {"r²SCAN, whole hole": "0.00 0.00 0.00 0.00 0.00 0.02 0.05 0.12 0.24 0.41 0.67 1.01 1.18 1.17 1.10 0.99 0.86 0.77 0.66 0.61 0.59 0.55 0.52 0.45 0.42 0.48 0.49 0.44 0.40 0.39 0.37 0.36 0.37 0.38 0.36 0.38 0.40 0.39 0.38 0.38 0.35"}, "peaks_in_eV_(and_Mb)": {"r²SCAN, whole hole": "534.1 (1.18), 540.8 (0.50), 546.1 (0.40)", "r²SCAN, half a hole": "534.6 (1.25), 540.6 (0.61), 545.7 (0.47)", "LAK, whole hole": "534.1 (1.14), 540.8 (0.48), 546.1 (0.39)"}, "edge_eV": {"r²SCAN, whole hole": 532.03, "r²SCAN, half a hole": 531.95, "LAK, whole hole": 531.94}, "mean_energy_eV": {"r²SCAN, whole hole": 538.43, "r²SCAN, half a hole": 538.62, "LAK, whole hole": 538.35}}, {"O": "atom 101", "neighbours_(and_how_many_O_each_metal_has)": "Zn at 1.94 Å (4 O), Zn at 2.05 Å (4 O), In at 2.16 Å (6 O), In at 2.33 Å (6 O)", "initial-state_shift_in_r²SCAN_eV": 0.21, "cross-section_in_Mb_at_every_0.5_eV_from_528_eV": {"r²SCAN, whole hole": "0.00 0.00 0.00 0.00 0.01 0.02 0.06 0.15 0.35 0.63 0.84 1.01 1.06 1.00 0.96 0.94 0.76 0.65 0.65 0.65 0.62 0.57 0.53 0.51 0.49 0.46 0.47 0.49 0.47 0.46 0.44 0.40 0.40 0.37 0.32 0.27 0.25 0.23 0.24 0.27 0.30"}, "peaks_in_eV_(and_Mb)": {"r²SCAN, whole hole": "533.9 (1.06)", "r²SCAN, half a hole": "534.2 (1.22), 536.8 (0.89), 541.2 (0.64)", "LAK, whole hole": "533.9 (1.00)"}, "edge_eV": {"r²SCAN, whole hole": 531.78, "r²SCAN, half a hole": 531.62, "LAK, whole hole": 531.74}, "mean_energy_eV": {"r²SCAN, whole hole": 538.11, "r²SCAN, half a hole": 538.3, "LAK, whole hole": 538.08}}], "mean_spectrum_of_those_atoms": {"cross-section_in_Mb_at_every_0.5_eV_from_528_eV": {"r²SCAN, whole hole": "0.00 0.00 0.00 0.00 0.01 0.04 0.12 0.26 0.46 0.65 0.76 0.79 0.82 0.83 0.80 0.77 0.76 0.77 0.77 0.74 0.67 0.62 0.61 0.59 0.55 0.53 0.52 0.48 0.45 0.43 0.39 0.36 0.35 0.33 0.31 0.31 0.31 0.30 0.31 0.32 0.33", "r²SCAN, half a hole": "0.00 0.00 0.00 0.01 0.03 0.08 0.18 0.30 0.47 0.65 0.74 0.80 0.87 0.89 0.87 0.85 0.86 0.90 0.93 0.89 0.81 0.78 0.78 0.74 0.71 0.69 0.67 0.62 0.58 0.53 0.47 0.45 0.42 0.39 0.37 0.37 0.36 0.35 0.35 0.35 0.36", "LAK, whole hole": "0.00 0.00 0.00 0.00 0.02 0.05 0.14 0.29 0.47 0.64 0.73 0.77 0.82 0.82 0.77 0.75 0.74 0.74 0.73 0.70 0.64 0.59 0.58 0.57 0.54 0.52 0.50 0.47 0.44 0.42 0.39 0.36 0.34 0.32 0.30 0.30 0.30 0.30 0.30 0.31 0.32"}, "peaks_in_eV_(and_Mb)": {"r²SCAN, whole hole": "534.4 (0.83)", "r²SCAN, half a hole": "534.4 (0.89), 537.0 (0.93)", "LAK, whole hole": "534.3 (0.83)"}, "edge_eV": {"r²SCAN, whole hole": 531.47, "r²SCAN, half a hole": 531.31, "LAK, whole hole": 531.39}, "mean_energy_eV": {"r²SCAN, whole hole": 538.31, "r²SCAN, half a hole": 538.48, "LAK, whole hole": 538.27}}, "run_times": ["r²SCAN ground state, with core levels and field gradients, in VASP (168 atoms): 677 s on 16 vCPUs (AMD EPYC).", "r²SCAN single point with a core hole, and its absorption at that density, in VASP, 8 runs (168 atoms): 1,511 to 4,625 s each on 16 vCPUs (AMD EPYC, Intel Xeon).", "r²SCAN single point with half a core hole, and its absorption at that density, in VASP, 8 runs (168 atoms): 1,342 to 2,339 s each on 16 vCPUs (AMD EPYC, Intel Xeon).", "LAK single point with a core hole, and its absorption at that density, in VASP, 8 runs (168 atoms): 1,768 to 2,829 s each on 16 vCPUs (AMD EPYC, Intel Xeon).", "LAK ground state, with core levels and field gradients, in VASP (168 atoms): 855 s on 16 vCPUs (Intel Xeon)."]}